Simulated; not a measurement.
{"formula": "Ba5Au3", "space_group": "P6_3/mcm", "property": "orbital make-up of the electronic states", "method": {"name": "r²SCAN, with Löwdin's projections of the states", "program": "our DFT code", "known_error": "In our tests on 61 crystals, our DFT code and VASP agreed within 0.05 eV on a centre and 1 point on a share nine times in ten, but another choice of orbitals often changes a share by 10 to 60% of itself, and typically moves a centre by 0.1 eV, or by 0.3 for an early metal's d and 0.7 for a metal's p."}, "notes": ["Our DFT code projects the states on free atoms' orbitals, made orthogonal by Löwdin's method, and our own script averages over energy, so counts and shares are approximate.", "A shell's centre is the mean energy of the middle 80% of its filled states, over all its element's atoms, and its marks are the means around their 10% and 90% points. Its count includes its share of the bonds, so a formally empty shell has one too.", "Energies are from the Fermi level, and states are counted down to −12 eV, or −17 for Ba 5p. A shell may have gaps between its marks, so its centre is a mean and needn't be a level. Weight in a distant band can pull a mark far out, and the centre too.", "Densities of states are of both spins, and are converged to about 5%, except beside narrow peaks and in dips. Those at the Fermi level are averaged over about 0.1 eV, so beside a steep edge they take in its tail.", "The rest of the states lies in shells that aren't named, such as most elements' outer s, or in no orbital, as between the atoms. Most metals' empty p shells aren't projected on, so their neighbours' counts and shares take in part of that weight.", "The empty d shell of Ba is projected on for the shares, and not for the counts.", "The d shell of Ba is wide enough to take in part of the neighbours' states, so its weight at the Fermi level can be too high.", "These states are calculated without spin–orbit coupling, which would split Au 5d and Ba 5p."], "structure": {"cell": {"a": 9.721, "c": 7.484}, "sites": [["Ba", "4d", "1/3", "2/3", 0], ["Ba", "6g", 0.2653, 0, 0.25], ["Au", "6g", 0.6118, 0, 0.25]], "relaxed_in": "r²SCAN", "starting_structure": "a calculated one from the Alexandria database"}, "values": {"filled_shells": {"Ba 5p": {"electrons_per_atom": 6.0, "centre_eV": -14.55, "lower_mark_eV": -14.9, "upper_mark_eV": -14.2}, "Au 5d": {"electrons_per_atom": 9.8, "centre_eV": -4.64, "lower_mark_eV": -4.8, "upper_mark_eV": -4.4}}, "states_at_the_fermi_level_per_eV_per_atom": 0.78, "mean_states_per_eV_per_atom_in_ranges_from_the_fermi_level": {"−1.5 to 0 eV": 0.58, "−0.3 to 0 eV": 0.6, "0 to 0.3 eV": 1.26, "0 to 1.5 eV": 1.34}, "shares_at_the_fermi_level_percent": {"Ba 5d": 80, "Au 5d": 2, "the rest": 18}, "states_at_the_fermi_level_per_eV_per_atom_of_its_element": {"Ba 5d": 1.0, "Au 5d": 0.035}}, "ground_state": {"method": "r²SCAN", "program": "our DFT code", "energy_above_hull_meV_per_atom": 33, "magnetic_order": "none"}, "notes_on_the_results": {"notes": ["Within 1.5 eV of the Fermi level the density of states, per eV and atom and averaged over about 0.1 eV, is highest (1.64) at +1.35 eV. Unaveraged, it is under 0.002, as in a gap or a very light band, from about −3.49 to −1.44 eV."]}, "run_times": {"this_property": ["Our DFT code, r²SCAN single point with density of states, 2 runs (16 atoms, 5×5×5 k-mesh, 576-point k-mesh for the density of states): 54 to 76 s each on 16 vCPUs (Intel Xeon).", "Of these, the runs added for the analysis of the shells (methods run: r²SCAN) used 14 vCPU-minutes.", "Of these, the runs added for the analysis of the Fermi level (methods run: r²SCAN) used 20 vCPU-minutes.", "A calculation may also rest on runs that weren't added for it."]}}